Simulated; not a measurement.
{"material": "amorphous SiO₂/largely crystalline HfO₂ with an oxide layer of 75% Be and 25% Ce", "family": "dipole layers between amorphous silica and largely crystalline hafnia", "design": {"dopant": "Be", "codopant": "Ce", "share": 25}, "added_cations_1e14_per_cm2": {"Be": 5.44, "Ce": 1.81}, "method": "Learned potentials made this structure. NEP89 quenched the two films, and PET-MAD relaxed them, and then, with every mass set to 25 u, melted the middle of the stack at 5000 K, held it at 3200 K for 4.5 ps, cooled it to 1400 K in 9 ps and then to 100 K, and relaxed it. r²SCAN at 500 eV (PAW, Γ point, dipole correction) then relaxed it for up to 12 steps, towards 0.12 eV/Å. Atoms tagged 0 stayed where the potentials put them, and those tagged 2 moved as one body. The undoped stacks' and crystalline oxides' values were calculated beforehand in the DFT code, with the same PAW files. A threshold shift is the vacuum step of a blank, which is the same stack with a layer of HfO₂, less this stack's.", "check_against_measurements": "This method missed its check: for six elements, differences between mean shifts were 0.32 V off, where 0.25 was allowed and predicting no change gives 0.44. That supports a large change's direction, and not its size. The other quantities are unchecked. No measured shift was compared for Be. No measured shift was compared for Ce.", "limits": "There is no silicon channel, gate metal or fixed charge, and the layer was put at the interface by hand. The potentials have no explicit long-range electrostatics. PET-MAD's energies favour large dipoles more than r²SCAN's do, so it probably exaggerates differences between layers. The slab's free faces can set its gap. The melt's height is fixed by an assumed volume for each oxide, which the added thickness mostly repeats.", "note": "This is one small glass. Its step scatters from glass to glass by 0.6 to 1.2 V, depending on the layer, so only the mean of many is a prediction. A state's shares are as the DFT code divides it among the atoms, and another division would give other shares.", "zero_of_the_shifts": "The blank only adds HfO₂ to HfO₂, which should shift nothing, yet its vacuum step lies 0.26 ± 0.05 V from that of the stack with no layer, for an unknown cause. So the zero of these shifts is unsure by about that much, and those from the blank were mostly more negative than the measured ones. This layer's mean shift is negative from the blank and positive from the stack with no layer, so the calculation doesn't show which way it moves a threshold.", "threshold_shift_of_all_cells_V": {"mean": -0.1, "standard_error": 0.067, "cells": 124, "mean_from_the_stack_with_no_layer": 0.153}, "r2SCAN": {"vacuum_step_hafnia_less_silica_eV": -0.132, "slab_gap_eV": 0.657, "highest_filled_state_shares": {"O": 0.96, "Si": 0.0, "Hf": 0.04, "Be": 0.0, "Ce": 0.0}, "lowest_empty_state_shares": {"O": 0.03, "Si": 0.0, "Hf": 0.0, "Be": 0.0, "Ce": 0.97}, "threshold_shift_V": -1.158, "largest_force_left_eV_per_angstrom": 0.087, "dopants": {"Be": {"effective_coordination_number": 2.93, "oxygen_bond_angstrom": 1.54, "share_of_its_oxygens_on_Si": 0.44, "share_of_its_oxygens_on_Hf": 0.56}, "Ce": {"effective_coordination_number": 3.37, "oxygen_bond_angstrom": 2.121, "share_of_its_oxygens_on_Si": 0.43, "share_of_its_oxygens_on_Hf": 0.71}}, "Si_O_Si_bridges": 43, "oxygens_on_one_Si": 11, "O_O_bonds": 0}, "structure_from_the_learned_potentials": {"cell_angstrom": [10.5, 10.5, 28.0], "elements": "O O O Si O Si Si Si Si O O O Si O O Si O O Si O Si O O Si O Si O Si O Si O O O O O Si O O Si O Si O O O O O O Si O O O O O O O Si O Si Si Si Si O Si O O O O O Si O O O O Hf O Hf Hf O O O O O O O O O Hf Hf O O O Hf O Hf O O O O Hf O Hf O O O Hf O Hf Hf O O O O Hf Hf Hf O Hf Hf O Hf O O O Hf Hf Hf O O O Hf O Hf O O O O O O O O Hf O O O O O O Be Ce Be O Be Be O O O Be O Be O Ce O", "tags": "101001111001011111000011000010001111110101010010000100011110101101010100221221221222211121211122222122112111212212211112111122121221112121111222111111111111111111", "positions_angstrom": [[6.533, 2.364, 12.249], [8.64, 5.703, 7.531], [2.329, 9.854, 9.192], [5.654, 4.928, 6.721], [6.681, 10.021, 8.831], [6.224, 1.083, 9.134], [4.426, 6.17, 14.023], [4.021, 6.527, 10.819], [1.69, 4.858, 9.277], [6.353, 4.644, 8.168], [8.553, 8.902, 7.413], [1.477, 2.064, 12.237], [1.719, 0.686, 8.512], [8.295, 0.718, 12.283], [10.088, 5.992, 11.79], [9.416, 10.34, 11.392], [5.018, 1.21, 10.241], [8.971, 8.797, 12.096], [2.967, 1.622, 5.943], [2.766, 3.223, 5.632], [8.082, 9.222, 8.91], [2.188, 3.916, 8.001], [7.711, 7.791, 9.621], [0.729, 2.427, 10.873], [8.873, 7.211, 5.384], [7.969, 4.474, 8.378], [9.904, 9.843, 5.372], [2.728, 4.519, 6.586], [7.481, 5.881, 11.534], [0.227, 0.651, 5.913], [0.451, 7.987, 6.754], [4.494, 1.259, 5.45], [8.629, 3.625, 12.134], [9.136, 10.019, 9.82], [8.679, 4.544, 9.798], [2.386, 8.254, 9.407], [9.718, 1.783, 10.842], [6.488, 8.153, 11.983], [8.563, 2.838, 5.99], [2.321, 4.003, 13.74], [8.208, 5.837, 5.96], [7.409, 1.928, 9.907], [2.876, 1.287, 7.537], [4.109, 3.248, 11.814], [8.455, 3.114, 7.604], [5.592, 3.574, 5.856], [4.112, 6.358, 12.408], [9.53, 8.482, 6.2], [0.432, 0.506, 7.529], [6.58, 5.996, 5.913], [1.726, 0.815, 5.251], [0.433, 10.066, 11.825], [4.114, 5.325, 6.847], [0.811, 6.047, 8.54], [7.326, 1.817, 5.575], [7.667, 8.313, 13.123], [8.273, 7.016, 13.818], [5.017, 1.952, 11.738], [6.79, 7.113, 10.766], [1.43, 6.865, 7.288], [8.06, 2.208, 11.424], [1.761, 5.754, 6.137], [8.85, 5.067, 11.347], [1.579, 1.575, 9.804], [8.563, 4.352, 5.304], [5.467, 6.447, 10.122], [5.712, 1.647, 7.688], [3.638, 8.098, 10.444], [5.797, 2.002, 6.118], [8.589, 4.564, 15.219], [2.737, 7.598, 7.918], [9.898, 2.016, 5.609], [8.115, 3.057, 20.936], [9.589, 10.056, 22.32], [9.455, 5.502, 17.637], [9.591, 3.056, 22.32], [1.752, 8.306, 21.217], [4.185, 8.584, 18.71], [0.385, 4.804, 22.688], [2.865, 6.556, 20.933], [5.509, 7.074, 14.746], [5.586, 6.558, 20.739], [8.444, 1.307, 22.749], [3.192, 4.806, 22.747], [8.113, 6.559, 20.937], [5.638, 6.559, 17.458], [5.781, 3.163, 18.586], [2.564, 3.033, 18.518], [0.384, 8.306, 22.691], [7.03, 8.496, 19.087], [5.584, 10.056, 20.739], [1.756, 7.923, 15.781], [2.951, 6.39, 14.711], [7.724, 6.53, 18.342], [0.338, 3.055, 20.732], [5.633, 1.305, 22.696], [2.867, 3.056, 20.932], [8.444, 8.308, 22.749], [4.338, 3.055, 22.323], [0.149, 2.559, 14.48], [7.002, 1.307, 21.224], [3.191, 1.307, 22.746], [7.382, 9.515, 14.102], [7.721, 1.473, 14.928], [7.003, 4.807, 21.223], [2.462, 6.756, 17.372], [4.041, 6.634, 18.585], [0.734, 10.067, 18.341], [0.336, 10.055, 20.733], [6.985, 4.771, 19.115], [0.336, 6.556, 20.734], [8.445, 4.808, 22.748], [0.355, 7.858, 12.257], [7.0, 8.307, 21.226], [1.754, 4.804, 21.217], [4.273, 1.663, 18.49], [9.396, 6.522, 15.423], [7.805, 1.085, 17.083], [9.188, 10.198, 18.023], [4.336, 10.055, 22.323], [9.3, 7.713, 18.948], [6.541, 2.863, 16.756], [4.17, 4.385, 18.523], [10.419, 3.486, 16.122], [1.753, 1.306, 21.216], [9.589, 6.556, 22.32], [1.735, 9.704, 16.64], [5.633, 4.805, 22.693], [1.404, 8.364, 19.151], [4.336, 6.554, 22.323], [5.588, 3.055, 20.738], [5.252, 10.244, 18.624], [1.614, 1.238, 19.057], [6.282, 10.224, 17.008], [3.191, 8.306, 22.745], [6.87, 1.343, 19.025], [0.384, 1.307, 22.688], [1.62, 4.845, 19.131], [0.084, 7.651, 16.757], [9.356, 2.285, 17.229], [0.496, 6.554, 18.52], [2.864, 10.056, 20.933], [8.113, 10.057, 20.936], [5.632, 8.306, 22.698], [0.83, 3.952, 10.315], [0.32, 7.68, 14.267], [1.767, 3.144, 16.812], [8.503, 9.021, 18.794], [6.974, 3.491, 14.642], [6.207, 7.117, 16.1], [2.933, 5.555, 10.093], [3.722, 3.891, 13.129], [1.952, 5.164, 14.657], [7.731, 7.185, 16.426], [4.383, 0.792, 12.698], [2.252, 8.693, 12.959], [1.281, 2.862, 13.561], [1.146, 7.886, 10.358], [7.726, 0.42, 13.836], [0.63, 5.34, 15.392], [2.7, 10.291, 11.875], [4.867, 4.572, 14.06]]}, "structure_after_r2SCAN": {"cell_angstrom": [10.5, 10.5, 28.0], "elements": "O O O Si O Si Si Si Si O O O Si O O Si O O Si O Si O O Si O Si O Si O Si O O O O O Si O O Si O Si O O O O O O Si O O O O O O O Si O Si Si Si Si O Si O O O O O Si O O O O Hf O Hf Hf O O O O O O O O O Hf Hf O O O Hf O Hf O O O O Hf O Hf O O O Hf O Hf Hf O O O O Hf Hf Hf O Hf Hf O Hf O O O Hf Hf Hf O O O Hf O Hf O O O O O O O O Hf O O O O O O Be Ce Be O Be Be O O O Be O Be O Ce O", "tags": "101001111001011111000011000010001111110101010010000100011110101101010100221221221222211121211122222122112111212212211112111122121221112121111222111111111111111111", "positions_angstrom": [[6.449, 2.39, 12.194], [8.64, 5.703, 7.531], [2.369, 9.876, 9.172], [5.654, 4.928, 6.721], [6.681, 10.021, 8.831], [6.206, 1.078, 9.127], [4.242, 6.234, 13.968], [3.978, 6.537, 10.767], [1.671, 4.848, 9.265], [6.353, 4.644, 8.168], [8.553, 8.902, 7.413], [1.441, 2.054, 12.228], [1.719, 0.686, 8.512], [8.212, 0.75, 12.25], [10.016, 6.009, 11.745], [9.354, 10.379, 11.377], [4.974, 1.227, 10.204], [8.873, 8.833, 12.038], [2.967, 1.622, 5.943], [2.766, 3.223, 5.632], [8.082, 9.222, 8.91], [2.188, 3.916, 8.001], [7.704, 7.778, 9.579], [0.691, 2.426, 10.868], [8.873, 7.211, 5.384], [7.969, 4.474, 8.378], [9.904, 9.843, 5.372], [2.728, 4.519, 6.586], [7.391, 5.87, 11.447], [0.227, 0.651, 5.913], [0.451, 7.987, 6.754], [4.494, 1.259, 5.45], [8.539, 3.651, 12.117], [9.128, 10.048, 9.797], [8.685, 4.522, 9.788], [2.372, 8.277, 9.385], [9.674, 1.803, 10.855], [6.389, 8.182, 11.861], [8.563, 2.838, 5.99], [2.168, 4.035, 13.7], [8.208, 5.837, 5.96], [7.38, 1.943, 9.882], [2.876, 1.287, 7.537], [4.022, 3.252, 11.813], [8.455, 3.114, 7.604], [5.592, 3.574, 5.856], [4.0, 6.35, 12.346], [9.53, 8.482, 6.2], [0.432, 0.506, 7.529], [6.58, 5.996, 5.913], [1.726, 0.815, 5.251], [0.36, 10.083, 11.838], [4.114, 5.325, 6.847], [0.811, 6.047, 8.54], [7.326, 1.817, 5.575], [7.537, 8.353, 13.026], [8.096, 7.03, 13.69], [4.939, 1.967, 11.696], [6.728, 7.114, 10.684], [1.43, 6.865, 7.288], [7.997, 2.238, 11.404], [1.761, 5.754, 6.137], [8.78, 5.08, 11.324], [1.527, 1.544, 9.815], [8.563, 4.352, 5.304], [5.405, 6.455, 10.037], [5.712, 1.647, 7.688], [3.605, 8.111, 10.43], [5.797, 2.002, 6.118], [8.386, 4.62, 15.074], [2.737, 7.598, 7.918], [9.898, 2.016, 5.609], [7.737, 3.145, 20.736], [9.211, 10.144, 22.12], [9.16, 5.595, 17.455], [9.212, 3.144, 22.12], [1.373, 8.394, 21.017], [3.868, 8.674, 18.515], [0.006, 4.892, 22.488], [2.486, 6.644, 20.733], [5.303, 7.214, 14.602], [5.207, 6.646, 20.539], [8.065, 1.395, 22.549], [2.814, 4.894, 22.547], [7.735, 6.647, 20.736], [5.352, 6.665, 17.283], [5.438, 3.257, 18.4], [2.239, 3.11, 18.352], [0.006, 8.395, 22.491], [6.694, 8.59, 18.881], [5.206, 10.144, 20.539], [1.55, 8.006, 15.709], [2.762, 6.435, 14.639], [7.427, 6.608, 18.175], [-0.04, 3.143, 20.532], [5.254, 1.394, 22.496], [2.488, 3.144, 20.732], [8.066, 8.396, 22.549], [3.96, 3.143, 22.123], [-0.071, 2.593, 14.323], [6.624, 1.395, 21.024], [2.813, 1.395, 22.546], [7.235, 9.548, 14.003], [7.477, 1.517, 14.812], [6.625, 4.895, 21.022], [2.187, 6.831, 17.272], [3.793, 6.716, 18.467], [0.402, 10.147, 18.168], [-0.043, 10.143, 20.533], [6.64, 4.854, 18.914], [-0.042, 6.645, 20.534], [8.067, 4.897, 22.548], [0.257, 7.878, 12.188], [6.622, 8.396, 21.026], [1.376, 4.893, 21.017], [3.94, 1.758, 18.288], [9.187, 6.59, 15.326], [7.508, 1.137, 16.959], [8.843, 10.263, 17.828], [3.957, 10.144, 22.123], [8.982, 7.807, 18.767], [6.235, 2.982, 16.558], [3.842, 4.479, 18.344], [10.166, 3.532, 15.961], [1.374, 1.395, 21.016], [9.211, 6.645, 22.12], [1.487, 9.806, 16.497], [5.255, 4.894, 22.493], [1.085, 8.463, 18.961], [3.958, 6.643, 22.123], [5.21, 3.143, 20.538], [4.905, 10.34, 18.418], [1.265, 1.318, 18.854], [5.932, 10.346, 16.794], [2.813, 8.394, 22.545], [6.535, 1.436, 18.828], [0.006, 1.395, 22.488], [1.257, 4.899, 18.933], [-0.167, 7.757, 16.614], [9.043, 2.372, 17.053], [0.197, 6.637, 18.366], [2.485, 10.145, 20.733], [7.734, 10.145, 20.736], [5.254, 8.394, 22.498], [0.818, 3.942, 10.307], [0.156, 7.743, 14.16], [1.517, 3.199, 16.612], [8.168, 9.093, 18.611], [6.77, 3.537, 14.533], [5.967, 7.248, 15.966], [2.905, 5.55, 10.063], [3.575, 3.927, 13.099], [1.775, 5.203, 14.616], [7.485, 7.272, 16.267], [4.312, 0.784, 12.637], [2.185, 8.689, 12.888], [1.154, 2.879, 13.525], [1.098, 7.95, 10.296], [7.562, 0.454, 13.742], [0.421, 5.4, 15.289], [2.618, 10.299, 11.847], [4.692, 4.636, 14.046]]}, "run_times": ["melt and quench of 2 cells with the learned potential PET-MAD, 64 runs (162 atoms): 1,854 to 4,591 s each on 4 vCPUs (AMD EPYC, Intel Xeon).", "r²SCAN relaxation, 128 runs (162 atoms): 320 to 6,192 s each on 16 vCPUs (AMD EPYC, Intel Xeon).", "HSE06 single point, 4 runs (162 atoms): 455 to 1,738 s each on 16 vCPUs (AMD EPYC, Intel Xeon)."]}